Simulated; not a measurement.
{"material": "amorphous SiO₂/largely crystalline HfO₂ with an oxide layer of 75% V and 25% Y", "family": "dipole layers between amorphous silica and largely crystalline hafnia", "design": {"dopant": "V", "codopant": "Y", "share": 25}, "added_cations_1e14_per_cm2": {"V": 5.44, "Y": 1.81}, "method": "Learned potentials made this structure. NEP89 quenched the two films, and PET-MAD relaxed them, and then, with every mass set to 25 u, melted the middle of the stack at 5000 K, held it at 3200 K for 4.5 ps, cooled it to 1400 K in 9 ps and then to 100 K, and relaxed it. r²SCAN at 500 eV (PAW, Γ point, dipole correction) then relaxed it for up to 12 steps, towards 0.12 eV/Å. Atoms tagged 0 stayed where the potentials put them, and those tagged 2 moved as one body. The undoped stacks' and crystalline oxides' values were calculated beforehand in the DFT code, with the same PAW files. A threshold shift is the vacuum step of a blank, which is the same stack with a layer of HfO₂, less this stack's.", "check_against_measurements": "This method missed its check: for six elements, differences between mean shifts were 0.32 V off, where 0.25 was allowed and predicting no change gives 0.44. That supports a large change's direction, and not its size. The other quantities are unchecked. No measured shift was compared for V. Measured with Y alone, in other stacks: −0.14 V for 0.1 nm of its oxide, and −0.22 V for 0.7 nm (Zheng et al., IEEE Transactions on Electron Devices, 2022).", "limits": "There is no silicon channel, gate metal or fixed charge, and the layer was put at the interface by hand. The potentials have no explicit long-range electrostatics. PET-MAD's energies favour large dipoles more than r²SCAN's do, so it probably exaggerates differences between layers. The slab's free faces can set its gap. The melt's height is fixed by an assumed volume for each oxide, which the added thickness mostly repeats.", "note": "This is one small glass. Its step scatters from glass to glass by 0.6 to 1.2 V, depending on the layer, so only the mean of many is a prediction. A state's shares are as the DFT code divides it among the atoms, and another division would give other shares.", "zero_of_the_shifts": "The blank only adds HfO₂ to HfO₂, which should shift nothing, yet its vacuum step lies 0.26 ± 0.05 V from that of the stack with no layer, for an unknown cause. So the zero of these shifts is unsure by about that much, and those from the blank were mostly more negative than the measured ones.", "threshold_shift_of_all_cells_V": {"mean": -0.318, "standard_error": 0.074, "cells": 126, "mean_from_the_stack_with_no_layer": -0.05}, "r2SCAN": {"vacuum_step_hafnia_less_silica_eV": -1.996, "slab_gap_eV": 2.273, "highest_filled_state_shares": {"Si": 0.04, "O": 0.95, "Hf": 0.0, "V": 0.0, "Y": 0.01}, "lowest_empty_state_shares": {"Si": 0.0, "O": 0.26, "Hf": 0.02, "V": 0.72, "Y": 0.0}, "threshold_shift_V": 1.375, "largest_force_left_eV_per_angstrom": 0.098, "dopants": {"V": {"effective_coordination_number": 3.65, "oxygen_bond_angstrom": 1.705, "share_of_its_oxygens_on_Si": 0.1, "share_of_its_oxygens_on_Hf": 0.35}, "Y": {"effective_coordination_number": 5.15, "oxygen_bond_angstrom": 2.28, "share_of_its_oxygens_on_Si": 0.15, "share_of_its_oxygens_on_Hf": 0.38}}, "Si_O_Si_bridges": 46, "oxygens_on_one_Si": 4, "O_O_bonds": 0}, "structure_from_the_learned_potentials": {"cell_angstrom": [10.5, 10.5, 30.0], "elements": "Si O O Si Si O O O O Si O O O Si O Si O Si O O O O Si O Si Si Si Si O O Si O O O Si Si Si Si O O O O Si O O O Si O O O O O O O O Si O O O O O O O O O Si O Si O Si O Si O O O Hf O O Hf O Hf Hf Hf O O Hf Hf O Hf O O O Hf O Hf O O O O O Hf Hf O O Hf O Hf O O O O O O Hf Hf O O Hf O O O O O Hf O Hf O O O Hf O Hf O O O Hf Hf O O Hf O O O O O V O O O Y Y V O O O V O V O V O O O O O O O O V O", "tags": "01111010111010101101110001110011001101001000010100111111110111100010000121221121212121122221121111212221221111211112212212112222221221121211212111111111111111111111111111", "positions_angstrom": [[6.169, 8.598, 8.536], [1.161, 10.002, 11.438], [9.815, 3.144, 9.788], [10.127, 9.904, 10.876], [6.792, 4.663, 14.059], [3.147, 6.063, 6.776], [1.374, 7.189, 11.441], [7.966, 6.501, 6.033], [5.451, 8.278, 9.98], [8.244, 8.066, 12.163], [10.499, 4.117, 15.155], [3.481, 0.656, 8.196], [7.131, 4.999, 12.438], [1.668, 5.991, 7.467], [6.608, 8.304, 12.469], [1.436, 3.488, 6.167], [2.527, 0.272, 13.468], [2.961, 1.844, 13.568], [7.749, 8.847, 8.727], [0.291, 6.069, 19.199], [5.075, 1.328, 10.189], [9.004, 9.517, 12.009], [9.06, 3.06, 6.513], [9.16, 4.525, 7.158], [2.323, 1.757, 8.384], [10.469, 4.133, 10.864], [5.494, 4.981, 12.079], [1.213, 6.074, 10.315], [2.502, 4.258, 5.154], [5.231, 5.897, 5.376], [8.834, 7.876, 9.405], [10.114, 5.65, 10.377], [0.892, 1.212, 8.906], [1.892, 6.64, 8.946], [5.181, 8.035, 11.583], [0.665, 4.1, 13.643], [6.396, 6.218, 6.52], [2.289, 9.462, 12.558], [6.425, 4.864, 7.458], [9.197, 1.808, 7.546], [8.536, 8.565, 15.051], [5.918, 7.503, 7.376], [6.14, 3.351, 6.881], [2.119, 2.193, 6.832], [5.834, 2.175, 7.95], [3.032, 2.763, 9.48], [3.899, 4.96, 5.804], [3.792, 8.871, 12.041], [10.445, 3.09, 5.573], [4.702, 3.563, 6.132], [1.465, 8.395, 13.527], [3.584, 2.191, 12.119], [1.603, 4.523, 10.764], [7.185, 5.834, 15.074], [4.87, 6.442, 11.754], [4.151, 2.592, 10.687], [5.003, 3.968, 10.904], [9.358, 0.644, 10.124], [7.493, 2.953, 5.998], [5.19, 4.487, 13.628], [8.127, 7.316, 10.733], [10.169, 8.706, 9.766], [1.723, 2.909, 13.697], [9.209, 6.753, 8.364], [0.376, 6.528, 6.546], [5.028, 0.92, 8.615], [9.489, 7.231, 12.936], [9.854, 1.72, 9.029], [5.696, 10.062, 8.115], [9.309, 6.097, 6.916], [1.32, 4.409, 7.527], [0.634, 7.126, 12.918], [7.324, 10.179, 23.028], [7.411, 3.277, 14.677], [2.07, 2.444, 24.794], [5.574, 3.815, 23.318], [9.015, 6.256, 20.947], [5.991, 7.78, 17.174], [3.826, 6.399, 24.421], [2.215, 8.808, 21.09], [2.073, 3.814, 23.32], [5.626, 10.151, 19.665], [9.073, 9.065, 23.321], [5.561, 1.047, 21.082], [5.576, 5.253, 24.844], [7.309, 2.21, 20.704], [0.286, 7.414, 20.722], [7.322, 7.653, 22.837], [0.326, 6.4, 24.421], [0.321, 7.652, 22.836], [9.073, 7.695, 24.794], [5.468, 8.786, 21.189], [2.041, 10.058, 19.449], [5.575, 0.004, 24.844], [1.991, 4.855, 19.518], [10.399, 0.281, 15.628], [2.039, 6.276, 21.021], [0.225, 0.856, 18.826], [2.07, 7.694, 24.796], [0.324, 8.892, 19.329], [2.073, 9.064, 23.322], [7.325, 6.4, 24.42], [3.818, 7.652, 22.838], [9.119, 1.027, 20.86], [0.324, 1.151, 24.418], [0.323, 10.178, 23.03], [0.273, 2.209, 20.703], [5.569, 6.233, 20.804], [3.892, 0.741, 19.178], [0.285, 3.571, 19.262], [0.32, 2.402, 22.834], [3.254, 5.078, 15.173], [7.439, 0.487, 15.364], [8.966, 10.005, 19.484], [7.292, 7.348, 20.706], [9.073, 0.003, 24.844], [3.817, 2.402, 22.835], [5.53, 4.811, 19.268], [0.325, 4.929, 23.031], [2.074, 0.002, 24.845], [2.096, 3.546, 21.164], [5.571, 2.445, 24.79], [3.695, 6.013, 19.15], [3.801, 7.347, 20.722], [2.076, 5.252, 24.846], [3.824, 1.151, 24.419], [9.071, 2.445, 24.79], [3.824, 4.928, 23.031], [5.571, 7.694, 24.792], [9.074, 3.816, 23.318], [9.054, 3.539, 21.178], [7.324, 1.151, 24.417], [3.823, 10.178, 23.031], [6.058, 2.285, 17.01], [3.752, 3.431, 19.078], [5.573, 9.066, 23.32], [3.812, 2.212, 20.704], [7.319, 2.404, 22.834], [5.48, 3.564, 21.08], [9.035, 4.817, 19.479], [9.075, 5.254, 24.844], [9.057, 8.783, 21.168], [7.324, 4.931, 23.028], [1.968, 1.033, 20.797], [3.936, 8.695, 19.025], [0.735, 0.934, 17.058], [3.426, 7.447, 16.408], [2.058, 10.375, 17.337], [1.076, 5.669, 13.484], [3.924, 1.752, 16.931], [8.011, 6.899, 16.633], [4.518, 8.486, 17.264], [4.963, 4.947, 17.198], [8.813, 9.472, 17.433], [3.86, 1.954, 14.878], [0.162, 5.162, 16.534], [7.355, 6.109, 18.942], [7.426, 2.147, 16.043], [10.427, 6.679, 16.033], [3.482, 5.623, 16.617], [7.29, 3.624, 19.275], [7.246, 8.813, 19.366], [10.149, 3.738, 12.404], [1.854, 5.036, 17.346], [9.166, 4.945, 17.356], [7.259, 0.774, 19.217], [8.804, 2.139, 16.928], [1.555, 2.308, 16.794], [8.799, 9.981, 15.815], [4.777, 10.082, 16.876]]}, "structure_after_r2SCAN": {"cell_angstrom": [10.5, 10.5, 30.0], "elements": "Si O O Si Si O O O O Si O O O Si O Si O Si O O O O Si O Si Si Si Si O O Si O O O Si Si Si Si O O O O Si O O O Si O O O O O O O O Si O O O O O O O O O Si O Si O Si O Si O O O Hf O O Hf O Hf Hf Hf O O Hf Hf O Hf O O O Hf O Hf O O O O O Hf Hf O O Hf O Hf O O O O O O Hf Hf O O Hf O O O O O Hf O Hf O O O Hf O Hf O O O Hf Hf O O Hf O O O O O V O O O Y Y V O O O V O V O V O O O O O O O O V O", "tags": "01111010111010101101110001110011001101001000010100111111110111100010000121221121212121122221121111212221221111211112212212112222221221121211212111111111111111111111111111", "positions_angstrom": [[6.169, 8.598, 8.536], [1.083, 10.015, 11.457], [9.806, 3.159, 9.749], [10.06, 9.91, 10.877], [6.471, 4.706, 14.1], [3.147, 6.063, 6.776], [1.329, 7.18, 11.464], [7.966, 6.501, 6.033], [5.41, 8.301, 9.966], [8.158, 8.081, 12.145], [10.165, 4.118, 15.075], [3.481, 0.656, 8.196], [6.928, 5.045, 12.525], [1.668, 5.991, 7.467], [6.523, 8.307, 12.44], [1.436, 3.488, 6.167], [2.42, 0.301, 13.472], [2.784, 1.892, 13.539], [7.749, 8.847, 8.727], [-0.255, 6.112, 19.132], [5.033, 1.344, 10.196], [8.905, 9.536, 11.982], [9.06, 3.06, 6.513], [9.16, 4.525, 7.158], [2.323, 1.757, 8.384], [10.409, 4.169, 10.824], [5.323, 5.025, 12.059], [1.19, 6.087, 10.311], [2.502, 4.258, 5.154], [5.231, 5.897, 5.376], [8.811, 7.858, 9.409], [10.084, 5.689, 10.342], [0.892, 1.212, 8.906], [1.892, 6.64, 8.946], [5.098, 8.07, 11.555], [0.454, 4.126, 13.613], [6.396, 6.218, 6.52], [2.212, 9.479, 12.564], [6.425, 4.864, 7.458], [9.197, 1.808, 7.546], [8.086, 8.582, 14.964], [5.918, 7.503, 7.376], [6.14, 3.351, 6.881], [2.119, 2.193, 6.832], [5.834, 2.175, 7.95], [2.993, 2.778, 9.475], [3.899, 4.96, 5.804], [3.72, 8.914, 12.041], [10.445, 3.09, 5.573], [4.702, 3.563, 6.132], [1.395, 8.405, 13.537], [3.47, 2.22, 12.113], [1.549, 4.532, 10.78], [6.77, 5.875, 15.139], [4.739, 6.487, 11.703], [4.088, 2.595, 10.688], [4.923, 3.981, 10.892], [9.331, 0.662, 10.125], [7.493, 2.953, 5.998], [4.901, 4.542, 13.585], [8.075, 7.303, 10.728], [10.132, 8.698, 9.794], [1.507, 2.922, 13.643], [9.209, 6.753, 8.364], [0.376, 6.528, 6.546], [5.028, 0.92, 8.615], [9.405, 7.28, 12.942], [9.854, 1.72, 9.029], [5.696, 10.062, 8.115], [9.309, 6.097, 6.916], [1.32, 4.409, 7.527], [0.548, 7.149, 12.919], [6.751, 10.214, 22.963], [7.08, 3.322, 14.732], [1.497, 2.478, 24.728], [5.002, 3.85, 23.253], [8.471, 6.29, 20.895], [5.464, 7.802, 17.133], [3.253, 6.433, 24.356], [1.664, 8.839, 21.021], [1.501, 3.848, 23.255], [5.07, 10.18, 19.581], [8.5, 9.1, 23.256], [5.008, 1.082, 21.004], [5.004, 5.288, 24.779], [6.757, 2.234, 20.638], [-0.267, 7.447, 20.66], [6.75, 7.688, 22.772], [-0.247, 6.435, 24.356], [-0.252, 7.687, 22.771], [8.501, 7.729, 24.729], [4.912, 8.829, 21.12], [1.486, 10.097, 19.395], [5.003, 0.038, 24.778], [1.443, 4.891, 19.468], [9.942, 0.248, 15.544], [1.48, 6.311, 20.967], [-0.28, 0.89, 18.766], [1.498, 7.728, 24.731], [-0.235, 8.925, 19.28], [1.5, 9.099, 23.257], [6.753, 6.435, 24.355], [3.246, 7.687, 22.772], [8.572, 1.064, 20.782], [-0.249, 1.185, 24.353], [-0.249, 10.212, 22.965], [-0.276, 2.246, 20.637], [5.032, 6.281, 20.742], [3.318, 0.765, 19.143], [-0.256, 3.604, 19.193], [-0.253, 2.436, 22.769], [2.877, 5.042, 15.153], [6.973, 0.509, 15.279], [8.416, 10.046, 19.406], [6.753, 7.396, 20.644], [8.501, 0.038, 24.779], [3.244, 2.436, 22.77], [4.999, 4.845, 19.237], [-0.247, 4.964, 22.966], [1.502, 0.037, 24.78], [1.537, 3.582, 21.101], [4.998, 2.48, 24.724], [3.146, 6.033, 19.107], [3.252, 7.379, 20.658], [1.504, 5.287, 24.781], [3.252, 1.186, 24.354], [8.498, 2.48, 24.725], [3.251, 4.963, 22.966], [4.999, 7.729, 24.727], [8.501, 3.85, 23.253], [8.503, 3.575, 21.112], [6.752, 1.186, 24.352], [3.25, 10.212, 22.966], [5.652, 2.29, 16.997], [3.207, 3.442, 19.018], [5.0, 9.1, 23.255], [3.25, 2.232, 20.646], [6.747, 2.439, 22.769], [4.916, 3.6, 21.025], [8.495, 4.85, 19.421], [8.502, 5.288, 24.779], [8.486, 8.825, 21.101], [6.752, 4.965, 22.963], [1.406, 1.064, 20.76], [3.411, 8.697, 18.952], [0.225, 0.935, 16.991], [2.916, 7.455, 16.353], [1.508, 10.337, 17.294], [0.908, 5.685, 13.522], [3.48, 1.831, 16.926], [7.565, 6.974, 16.659], [4.002, 8.52, 17.192], [4.472, 4.941, 17.2], [8.3, 9.456, 17.356], [3.61, 2.051, 14.892], [-0.314, 5.165, 16.467], [6.846, 6.148, 18.886], [7.012, 2.142, 16.036], [9.963, 6.685, 15.972], [3.01, 5.635, 16.588], [6.747, 3.655, 19.225], [6.704, 8.845, 19.288], [9.978, 3.808, 12.343], [1.362, 5.06, 17.285], [8.681, 4.952, 17.284], [6.707, 0.804, 19.159], [8.402, 2.017, 16.922], [1.1, 2.281, 16.721], [8.326, 9.996, 15.731], [4.296, 10.149, 16.922]]}, "run_times": ["melt and quench of 2 cells with the learned potential PET-MAD, 64 runs (170 atoms): 2,615 to 6,395 s each on 4 vCPUs (AMD EPYC, Intel Xeon).", "r²SCAN relaxation, 128 runs (170 atoms): 99 to 728 s each on 16 vCPUs (AMD EPYC, Intel Xeon).", "HSE06 single point, 4 runs (170 atoms): 606 to 1,028 s each on 16 vCPUs (AMD EPYC, Intel Xeon)."]}